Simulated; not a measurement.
{"fragment": "Al(C2H5)3Cl", "formula": "AlC6H15Cl", "face": "Al₃Ti(110)", "about": "Part of a network of reactions for the thermal atomic layer deposition of Al3Ti on itself. The slab was cut from the crystal at rev-vdW-DF2's lattice (a = 3.833, c = 8.610 Å), and is 8.1 Å thick, with its lowest 57% of atoms held and Al outermost. In rev-vdW-DF2 it had the lowest surface energy of 23 endings of 9 low-index faces that aren't polar, each in its smallest cell, at chemical potentials midway between those of the film's equilibria with its two neighbouring solids. In rev-vdW-DF2's tests of this slab with Cl, CO and an adatom, a finer k-mesh than the energies' moved an energy of adsorption by up to 0.03 eV (1.9%), a wider cell (where the site was the same) by 0.007 eV (0.5%), and more held layers by 0.07 eV (4.5%), where the percentages are of those energies' mean size.", "method": "Plane-wave PAW DFT. rev-vdW-DF2 made the structures and vibrations, from starts that learned potentials proposed, and r²SCAN+rVV10, optB88-vdW and RPBE are single points on those structures. optB88-vdW is close kin to rev-vdW-DF2, so their agreement shows little, and RPBE has no dispersion, so it binds large fragments too weakly. A star marks what is adsorbed. Each fragment is alone in its cell on a clean face, where a film that grows is crowded and rough. Energies are electronic, with no zero-point energy unless they say so. The slab is Al66Ti18, with its lowest 48 atoms held, in a cell of 1.40 nm² by 27.5 Å, with a dipole correction. Its k-mesh is 2×2 shifted for structures and 3×3 shifted for energies, which are extrapolated from a Gaussian smearing of 0.2 eV. Each energy had a search for lower electronic states. rev-vdW-DF2's also tested for a magnet, and the other methods have spin only where it found one. Free molecules and solids were relaxed in rev-vdW-DF2 too, in cells and meshes of their own, and each method has one cutoff for them and the slab. Atoms count as bonded within 1.22 times the sum of their covalent radii plus 0.1 Å, and hollows of different stacking aren't told apart. Wavenumbers are with the slab held still, so by the reduced mass the stretch of a bond to one of its atoms is too low, by up to about half where that atom is much the lighter.", "search": "The learned potential PET-MAD relaxed 112 starts, which were made by docking it at random sites. It then tried 96 changes to the lowest. Another learned potential relaxed 144 more starts. DFT relaxed 5 of the proposed structures.", "known_errors": ["Against 9 binding energies of H, O and small molecules on Ru, Rh and Ir, derived from measurements, the mean absolute error was 0.33 eV (29% of the mean size) in rev-vdW-DF2, 0.49 (43%) in r²SCAN+rVV10, 0.33 (29%) in optB88-vdW and 0.29 (25%) in RPBE. In rev-vdW-DF2, all of them were too strong. RPBE's error is mostly that of NH₃ and two alkanes, which it binds too weakly or not at all. In rev-vdW-DF2, 7 differences between them of over 0.2 eV (0.61 on average) were 25% off, and 100% had the right sign. So rev-vdW-DF2 missed our pass mark (0.2 eV and 25%, with differences under 50% off and 85% right in sign). Trends between faces are barely tested. No measured case had a halogen, a precursor or a large ligand, or was on Mo or a compound.", "In all 26 whole reactions that were checked against tabulated enthalpies (of metal halides, carbonyls and RuO₄), all four methods put the way from the gaseous precursor to the film too far uphill, by a mean 1.6 to 1.9 eV a molecule (47% to 57% of the mean size). Their spread doesn't show this error, and how it's shared among the steps is unknown.", "A random 75 early fragments were searched again, about three times as hard and from another seed. In rev-vdW-DF2 that found a state over 0.1 eV lower (3% of a mean formation energy) in 6 of them, by at most 0.8 eV. The larger ones among them had had about 50 to 65 starts on PET-MAD, where later ones have 112."], "first_starts_that_became_something_else_on_PET-MAD": {"Al(C2H5)2* + C2H5* + Cl*": 14, "Al(C2H5)2Cl* + C2H5*": 14, "Al(C2H5)3* + Cl*": 7, "Al(C2H5)* + 2 C2H5* + Cl*": 1}, "formation_energy_eV": {"reaction": "Al(solid) + 6 CH4(g) + HCl(g) → Al(C2H5)3Cl* + 5 H2(g)", "rev-vdW-DF2": 1.96, "r²SCAN+rVV10": 2.36, "optB88-vdW": 1.54, "RPBE": 3.78, "range": "2.24 eV, 93% of their mean size (0.82 eV without RPBE)", "signs": "agree"}, "in_rev-vdW-DF2": {"bonded": "C to 1 Al; Cl to 1 Al", "bonds_to_the_slab_Å": {"C16–Al(s)": [2.55], "Cl23–Al(s)": [2.36]}, "own_bonds_Å": {"Al1–C2": 1.98, "C2–C5": 1.54, "Al1–C9": 1.98, "C9–C12": 1.54, "Al1–C16": 2.03, "C16–C19": 1.52, "Al1–Cl23": 2.4}, "bader_charge_e": -0.91, "bader_charges_e": {"Al1": 2.27, "C2": -0.64, "C5": 0.03, "C9": -0.64, "C12": 0.03, "C16": -0.65, "C19": 0.03, "Cl23": -0.87}, "work_function_eV": {"clean": 4.3, "with_it": 4.6}, "largest_move_of_a_slab_atom_Å": 0.14, "poses_and_their_eV_above_it_on_the_structures_mesh": [["C to 1 Al; Cl to 1 Al", 0.0], ["Cl to 1 Al", 0.06], ["C to 1 Al; Cl to 1 Al", 0.12]], "structure_Å": "Al1 0.00 0.00 4.01; C2 0.07 -1.74 4.95; H3 -0.67 -1.74 5.77; H4 1.05 -1.84 5.46; C5 -0.17 -2.95 4.04; H6 -1.17 -2.91 3.57; H7 -0.10 -3.91 4.57; H8 0.57 -2.99 3.21; C9 0.33 1.78 4.81; H10 -0.41 1.96 5.61; H11 1.31 1.78 5.31; C12 0.27 2.93 3.79; H13 1.01 2.79 2.98; H14 -0.72 3.01 3.31; H15 0.48 3.92 4.24; C16 -1.47 0.07 2.60; H17 -1.31 -0.90 2.07; H18 -1.12 0.95 2.01; C19 -2.88 0.24 3.15; H20 -2.95 1.14 3.78; H21 -3.66 0.37 2.36; H22 -3.18 -0.63 3.75; Cl23 1.82 -0.18 2.45; Al(s) -1.37 0.00 0.06; Al(s) 1.38 -0.02 0.13"}, "run_times": ["a search for a fragment's poses with the learned potential PET-MAD (107 atoms): 1,030 s on 16 vCPUs (AMD EPYC).", "relaxations with a learned potential, and not DFT (107 atoms): 39 s on one shared H100.", "rev-vdW-DF2 relaxation of a slab, 6 runs (84 to 107 atoms): 22 to 293 s each on 16 vCPUs (AMD EPYC, Intel Xeon).", "rev-vdW-DF2 single point on a slab, with a search for lower electronic states, 4 runs (84 to 107 atoms): 15 to 322 s each on 16 vCPUs (AMD EPYC, Intel Xeon).", "r²SCAN+rVV10 single point on a slab, with a search for lower electronic states, 2 runs (84 to 107 atoms): 85 to 303 s each on 16 vCPUs (AMD EPYC, Intel Xeon).", "optB88-vdW single point on a slab, with a search for lower electronic states, 2 runs (84 to 107 atoms): 29 to 63 s each on 16 vCPUs (AMD EPYC, Intel Xeon).", "RPBE single point on a slab, with a search for lower electronic states, 2 runs (84 to 107 atoms): 21 to 34 s each on 16 vCPUs (AMD EPYC).", "rev-vdW-DF2 force constants of an adsorbate by finite differences in the DFT code, 4 runs (107 atoms): 471 to 972 s each on 16 vCPUs (AMD EPYC, Intel Xeon)."]}